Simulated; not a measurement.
{"formula": "BaSn3O4", "space_group": "P-62c", "property": "Bader charges", "method": {"name": "r²SCAN, with Bader's analysis of the density", "program": "our DFT code", "known_error": "In our tests on over 100 crystals, our DFT code's and VASP's mean charges of an element differed by 0.01 e in the median, and by about 0.3 e at most, in perchlorates, where our DFT code's match a calculation with all the electrons."}, "notes": ["A Bader charge is not an oxidation state: in a salt it's usually smaller, and in an alloy it also counts how the atoms share the space.", "Our own script averages the atoms' charges, and gives any maximum of the density on a bond between two like atoms of a non-metal or metalloid to those atoms.", "The values leave out spin–orbit coupling.", "The remaining notes are on the crystal's structure and ground state.", "The gap in r²SCAN is typically 20 to 30% too narrow, by our tests."], "values": {"mean_charges_e": {"Ba": 1.58, "Sn": 1.28, "O": -1.35}, "mean_basin_volumes_Å3": {"Ba": 24.1, "Sn": 24.8, "O": 14.4}}, "structure": {"cell": {"a": 7.708, "c": 6.069}, "sites": [["Ba", "2c", "1/3", "2/3", 0.25], ["Sn", "6h", 0.3465, 0.1619, 0.25], ["O", "2d", "2/3", "1/3", 0.25], ["O", "6g", 0.3834, 0, 0]], "relaxed_in": "r²SCAN", "starting_structure": "a calculated one, made by putting other elements into a structure from the Materials Project or the Crystallography Open Database and relaxing it with the learned potential PET-OMat"}, "ground_state": {"method": "r²SCAN", "program": "our DFT code", "energy_above_hull_meV_per_atom": 33, "magnetic_order": "none"}, "run_times": {"this_property": ["Our DFT code, r²SCAN single point with Bader charges (16 atoms, 150 k-points): 43 s on 4 vCPUs (Intel Xeon)."]}}